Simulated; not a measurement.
{"film": "amorphous In–Ga–Zn oxide (In:Ga:Zn = 2:2:1)", "defect": "none", "method": "Plane-wave PAW DFT in VASP 6.6.1, with the potentials In_d, Ga_d_GW, Zn, O and H, at 450 eV, in a periodic amorphous cell of about 72 metal atoms, made self-consistent at the one k-point (¼, ¼, ¼). Each run begins with a rough one in PBEsol, which in a charged cell gives a BRMIX warning, as it starts from neutral atoms. Every run is a single point at a structure that r²SCAN relaxed in our DFT code, in a cell that a learned potential had quenched. r²SCAN and LAK are meta-GGAs, and HSE06 is a screened hybrid. A shift is a core electron's binding energy, as XPS sees it, less its element's mean in the perfect cell. An initial-state shift has no hole, and is that of the depth of r²SCAN's 1s level, for the metals too. A shift with the hole comes from the cost in total energy of taking an electron from one atom's O 1s, In 3d, Ga 2p or Zn 2p shell and out of the cell, while the valence electrons relax, without spin, and the atoms and the other core electrons are held. That cost less the 1s level's depth is set against its mean over eight O, or two atoms of that metal, drawn at random from the perfect cell, and the difference is added to the initial-state shift. So a cell's drawn atoms of one element have the same mean shift in every method, and the methods' agreement on the metals is partly by construction. The crystals were relaxed in r²SCAN in VASP, and then run likewise. In, Ga and Zn count as bonded to O within 2.65, 2.35 and 2.5 Å, and to H within 2.45, 2.2 and 2.25, and H to O within 1.3.", "film's_making": "The film is modelled by 8 cubic, periodic and stoichiometric cells of 168 atoms, with no surface and no hydrogen of their own. A learned potential cooled each from a melt, at 10 K/ps from 1,900 to 700 K, at no pressure. r²SCAN relaxed the cells to zero pressure, though a cube keeps a shear stress of about 1 GPa, and aged them: it put a vacancy (neutral, and +2) or a proton at each O, or a hydride beside each metal atom, relaxed, undid that and relaxed again, and kept any form that was over 0.04 eV lower with no O–O or metal–metal bond. A wider search can still find lower ones. A sputtered or ALD film isn't made so, and its structure may differ.", "known_errors": "An initial-state shift can have the wrong sign beside a defect: in our first 450 or so defects, r²SCAN's hole added 0.4 to 1.0 eV at a hydroxyl, and took 0.3 to 1.0 eV from a metal with trapped electrons, 0.2 ± 0.1 from a hydride's metal and 0.1 ± 0.2 from an O beside a vacancy. Beside a charged defect that was alone, with no free carriers, the shifts would be roughly 0.2 eV higher for each positive charge and lower for each negative one, which can be 100% of them, and that isn't added. The few drawn atoms leave the zero of the shifts with a hole unsure by about 0.04 eV, or 8% of a shift of 0.5 eV. In five defects' cells, a cutoff of 600 eV or four k-points moved r²SCAN's shifts by at most 0.01 eV, or 2% of their mean size. Between gases, such shifts were within about 5% of those of PySCF with all electrons, though each metal had only two or three gases. No larger cell was tried, and no second code has repeated a film.", "lab_check": "Against hydroxyls' measured O 1s shifts in eight crystalline hydroxides and oxyhydroxides, r²SCAN's were 14% (0.16 eV) off on average, mostly too small, which passes our bar of 25%. LAK's and HSE06's were 12% off. In amorphous InGaZnO₄, ZnGa₂O₄ and ZnAl₂O₄, seven separations of O 1s from a metal's line, less the same in that metal's own oxide, were 92% (0.23 eV) off in r²SCAN, which misses that bar, though the sources themselves scatter by 0.1 to 0.3 eV. The shifts of metal–metal bonds in GaSe and InSe had the right sign and were 33% too small, but are too few for a test. No shift at a vacancy or a hydride was checked.", "series": "XPS shifts: perfect cells of amorphous In–Ga–Zn oxide (In:Ga:Zn = 2:2:1)", "cell": {"name": "cell 7", "atoms": "In28 Ga28 Zn14 O98", "side_Å": 12.85, "film's_density_g/cm³": 5.88}, "atoms": [{"line": "In 3d of atom 17", "neighbours": "O at 2.11, 2.12, 2.16, 2.19, 2.23 and 2.34 Å; nearest metal Ga at 3.03 Å", "initial-state_shift_in_r²SCAN_eV": -0.18, "shift_with_the_hole_eV": {"r²SCAN": -0.18, "LAK": -0.17, "HSE06": -0.2}}, {"line": "In 3d of atom 25", "neighbours": "O at 2.01, 2.07, 2.12, 2.19 and 2.32 Å; nearest metal In at 3.19 Å", "initial-state_shift_in_r²SCAN_eV": 0.2, "shift_with_the_hole_eV": {"r²SCAN": 0.19, "LAK": 0.18, "HSE06": 0.21}}, {"line": "Ga 2p of atom 49", "neighbours": "O at 1.80, 1.85, 1.87 and 1.88 Å; nearest metal Zn at 3.02 Å", "initial-state_shift_in_r²SCAN_eV": -0.5, "shift_with_the_hole_eV": {"r²SCAN": -0.48, "LAK": -0.51, "HSE06": -0.49}}, {"line": "Ga 2p of atom 54", "neighbours": "O at 1.88, 1.88, 1.95, 1.99 and 2.02 Å; nearest metal Ga at 3.03 Å", "initial-state_shift_in_r²SCAN_eV": -0.19, "shift_with_the_hole_eV": {"r²SCAN": -0.21, "LAK": -0.18, "HSE06": -0.2}}, {"line": "Zn 2p of atom 61", "neighbours": "O at 1.95, 1.97, 1.97 and 2.02 Å; nearest metal Ga at 2.94 Å", "initial-state_shift_in_r²SCAN_eV": -0.04, "shift_with_the_hole_eV": {"r²SCAN": -0.06, "LAK": -0.05, "HSE06": -0.06}}, {"line": "Zn 2p of atom 64", "neighbours": "O at 1.92, 1.99, 2.00 and 2.01 Å; nearest metal Zn at 2.91 Å", "initial-state_shift_in_r²SCAN_eV": -0.45, "shift_with_the_hole_eV": {"r²SCAN": -0.43, "LAK": -0.44, "HSE06": -0.43}}, {"line": "O 1s of atom 74", "neighbours_(and_how_many_O_each_metal_has)": "Ga at 1.87 Å (4 O), Zn at 1.97 Å (4 O), Zn at 2.07 Å (5 O), In at 2.36 Å (6 O)", "initial-state_shift_in_r²SCAN_eV": 0.26, "shift_with_the_hole_eV": {"r²SCAN": 0.26, "LAK": 0.26, "HSE06": 0.24}}, {"line": "O 1s of atom 77", "neighbours_(and_how_many_O_each_metal_has)": "Ga at 1.88 Å (4 O), Ga at 1.90 Å (4 O), In at 2.12 Å (6 O)", "initial-state_shift_in_r²SCAN_eV": 0.43, "shift_with_the_hole_eV": {"r²SCAN": 0.59, "LAK": 0.62, "HSE06": 0.61}}, {"line": "O 1s of atom 92", "neighbours_(and_how_many_O_each_metal_has)": "Ga at 1.82 Å (4 O), Ga at 2.06 Å (5 O), Zn at 2.06 Å (4 O), In at 2.25 Å (6 O)", "initial-state_shift_in_r²SCAN_eV": 0.29, "shift_with_the_hole_eV": {"r²SCAN": 0.34, "LAK": 0.34, "HSE06": 0.34}}, {"line": "O 1s of atom 102", "neighbours_(and_how_many_O_each_metal_has)": "Ga at 1.84 Å (4 O), Zn at 1.92 Å (4 O), In at 2.20 Å (6 O)", "initial-state_shift_in_r²SCAN_eV": -0.33, "shift_with_the_hole_eV": {"r²SCAN": -0.29, "LAK": -0.28, "HSE06": -0.32}}, {"line": "O 1s of atom 139", "neighbours_(and_how_many_O_each_metal_has)": "Ga at 1.95 Å (5 O), Ga at 2.05 Å (5 O), In at 2.19 Å (5 O), In at 2.29 Å (6 O)", "initial-state_shift_in_r²SCAN_eV": -0.09, "shift_with_the_hole_eV": {"r²SCAN": -0.14, "LAK": -0.14, "HSE06": -0.15}}, {"line": "O 1s of atom 140", "neighbours_(and_how_many_O_each_metal_has)": "Ga at 1.91 Å (5 O), Zn at 2.08 Å (4 O), In at 2.16 Å (6 O), In at 2.17 Å (6 O)", "initial-state_shift_in_r²SCAN_eV": -0.04, "shift_with_the_hole_eV": {"r²SCAN": -0.06, "LAK": -0.09, "HSE06": -0.09}}, {"line": "O 1s of atom 153", "neighbours_(and_how_many_O_each_metal_has)": "Ga at 1.89 Å (4 O), In at 2.13 Å (5 O), In at 2.27 Å (5 O), In at 2.32 Å (5 O)", "initial-state_shift_in_r²SCAN_eV": 0.46, "shift_with_the_hole_eV": {"r²SCAN": 0.34, "LAK": 0.34, "HSE06": 0.38}}, {"line": "O 1s of atom 157", "neighbours_(and_how_many_O_each_metal_has)": "Ga at 1.94 Å (5 O), In at 2.05 Å (4 O), In at 2.17 Å (6 O), In at 2.34 Å (6 O)", "initial-state_shift_in_r²SCAN_eV": 0.52, "shift_with_the_hole_eV": {"r²SCAN": 0.46, "LAK": 0.46, "HSE06": 0.49}}], "initial-state_shifts_of_all_its_atoms_in_r²SCAN_eV": {"In": {"atoms": 28, "standard_deviation": 0.28, "least": -0.67, "most": 0.69, "mean_by_neighbours,_where_three_or_more_have_them": {"the 9 with 5 O": 0.01, "the 18 with 6 O": -0.05}}, "Ga": {"atoms": 28, "standard_deviation": 0.29, "least": -0.5, "most": 0.83, "mean_by_neighbours,_where_three_or_more_have_them": {"the 18 with 4 O": 0.11, "the 9 with 5 O": -0.19}}, "Zn": {"atoms": 14, "standard_deviation": 0.28, "least": -0.47, "most": 0.47, "mean_by_neighbours,_where_three_or_more_have_them": {"the 11 with 4 O": 0.01}}, "O": {"atoms": 98, "standard_deviation": 0.37, "least": -0.79, "most": 1.21, "mean_by_neighbours,_where_three_or_more_have_them": {"the 6 with Ga2Zn": -0.01, "the 7 with Ga3": 0.3, "the 3 with GaZn2": -0.34, "the 13 with In2Ga": -0.18, "the 4 with In2Ga2": -0.2, "the 7 with In2GaZn": 0.11, "the 4 with In2Zn": -0.1, "the 7 with In3Ga": 0.24, "the 7 with In3Zn": 0.03, "the 6 with In4": 0.06, "the 13 with InGa2": -0.05, "the 7 with InGa2Zn": 0.21, "the 6 with InGaZn": -0.38, "the 4 with InGaZn2": 0.22}}}, "mean_binding_energy_of_O_1s_less_a_metal_line's,_less_the_same_in_its_crystalline_oxide_eV": {"In 3d, against In₂O₃": {"r²SCAN": 0.05, "LAK": 0.06, "HSE06": 0.03}, "Ga 2p, against β-Ga₂O₃": {"r²SCAN": -0.33, "LAK": -0.29, "HSE06": -0.31}, "Zn 2p, against ZnO": {"r²SCAN": -0.3, "LAK": -0.27, "HSE06": -0.24}}, "mean_seconds_for_one_hole_on_16_vCPUs,_with_the_last_two_starting_from_r²SCAN's_orbitals": {"the start in PBEsol": 269, "r²SCAN": 459, "LAK": 552, "HSE06": 2734}, "run_times": ["r²SCAN ground state, with core levels and field gradients, in VASP (168 atoms): 848 s on 16 vCPUs (AMD EPYC).", "single points with a core hole in r²SCAN, then LAK, then HSE06, in VASP, 14 runs (168 atoms): 2,711 to 5,274 s each on 16 vCPUs (AMD EPYC, Intel Xeon).", "LAK ground state, with core levels and field gradients, in VASP (168 atoms): 892 s on 16 vCPUs (AMD EPYC).", "HSE06 ground state, with core levels and field gradients, in VASP (168 atoms): 2,959 s on 16 vCPUs (Intel Xeon)."]}